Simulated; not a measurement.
{"formula": "Ta2Ni3S8", "space_group": "Pbam", "property": "orbital make-up of the electronic states", "method": {"name": "r²SCAN, with Löwdin's projections of the states", "program": "our DFT code", "known_error": "In our tests on 61 crystals, our DFT code and VASP agreed within 0.05 eV on a centre and 1 point on a share nine times in ten, but another choice of orbitals often changes a share by 10 to 60% of itself, and typically moves a centre by 0.1 eV, or by 0.3 for an early metal's d and 0.7 for a metal's p."}, "notes": ["Our DFT code projects the states on free atoms' orbitals, made orthogonal by Löwdin's method, and our own script averages over energy, so counts and shares are approximate.", "A shell's centre is the mean energy of the middle 80% of its filled states, over all its element's atoms, and its marks are the means around their 10% and 90% points. Its count includes its share of the bonds, so a formally empty shell has one too.", "Energies are from the valence-band top, and states are counted down to −12 eV, or −17 for Ta 5d and S 3p. A shell may have gaps between its marks, so its centre is a mean and needn't be a level. Weight in a distant band can pull a mark far out, and the centre too.", "The shares of the highest filled and the lowest empty state are means over any states that are degenerate with them. Those within 0.3 eV can differ, since a flatter band nearby can outweigh that state.", "The rest of the states lies in shells that aren't named, such as most elements' outer s, or in no orbital, as between the atoms. Most metals' empty p shells aren't projected on, so their neighbours' counts and shares take in part of that weight.", "These states are calculated without spin–orbit coupling, which would split Ta 5d."], "values": {"filled_shells": {"Ni 3d": {"electrons_per_atom": 8.6, "centre_eV": -1.96, "lower_mark_eV": -4.1, "upper_mark_eV": -0.6}, "Ta 5d": {"electrons_per_atom": 3.8, "centre_eV": null, "lower_mark_eV": null, "upper_mark_eV": -0.8}, "S 3p": {"electrons_per_atom": 4.5, "centre_eV": -3.28, "lower_mark_eV": -5.6, "upper_mark_eV": -0.8}}, "shares_within_0.3_eV_of_the_valence_band_top_percent": {"S 3p": 46, "Ni 3d": 39, "Ta 5d": 12, "the rest": 3}, "shares_within_0.3_eV_of_the_conduction_band_bottom_percent": {"Ta 5d": 42, "S 3p": 27, "Ni 3d": 21, "the rest": 10}, "shares_of_the_highest_filled_state_percent": {"S 3p": 42, "Ni 3d": 32, "Ta 5d": 19, "the rest": 7}, "shares_of_the_lowest_empty_state_percent": {"Ta 5d": 61, "S 3p": 13, "Ni 3d": 12, "the rest": 15}}, "structure": {"cell": {"a": 10.36, "b": 14.264, "c": 3.327}, "sites": [["Ni", "2a", 0, 0, 0], ["Ni", "4g", 0.1484, 0.2681, 0], ["Ta", "4h", 0.1888, 0.8742, 0.5], ["S", "4g", 0.015, 0.8455, 0], ["S", "4g", 0.2122, -0.0002, 0], ["S", "4h", 0.0788, 0.3604, 0.5], ["S", "4h", 0.2321, 0.7086, 0.5]], "relaxed_in": "r²SCAN", "starting_structure": "a measured one from the Crystallography Open Database"}, "ground_state": {"method": "r²SCAN", "program": "our DFT code", "energy_above_hull_meV_per_atom": 0, "magnetic_order": "none"}, "notes_on_the_results": {"notes": ["Part of Ta 5d lies far down, among the s bands, which pull its lower mark down to −10.3 eV, and can pull its centre too, which comes out at −3.69 eV, so neither is given as a value.", "The remaining notes are on the crystal's structure and ground state.", "At its size, the gap in r²SCAN is typically 20 to 40% too narrow, by our tests, and can be under half the real one."]}, "run_times": {"this_property": ["Our DFT code, r²SCAN single point with density of states (26 atoms, 81 k-points, 408-point k-mesh for the density of states): 58 s on 16 vCPUs (AMD EPYC)."]}}